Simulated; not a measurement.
{"material": "amorphous C₅₉H₂₀Si₁₁O₁₀ at 2.711 g/cm³", "family": "covalent amorphous films", "design": {"base": "C", "second": "H", "second_percent": 20, "third": "O", "third_percent": 10, "fourth": "Si", "fourth_percent": 11, "packing": 99}, "nominal_atomic_percent": {"C": 59.0, "H": 20.0, "O": 10.0, "Si": 11.0}, "method": "One cell of this glass, which learned potentials quenched from the melt and DFT then relaxed. One cell's values scatter about the glass's. Springs hindered gas molecules from forming while it was hot, and where there is Si they also hinder any O from bonding to C or H. The density is an input. So fast a quench leaves far more dangling bonds than a real film has, and the composition may really crystallise or unmix. VASP then calculated the cells in r²SCAN+rVV10 at one k-point, without spin. A learned potential proposes how the ions follow a strain or a field, and directions in which it slides are pinned. That can leave one cell's modulus a fifth too high. The moduli are Voigt's averages, an upper bound. Neighbours are counted within 0.4 Å of the sum of their covalent radii but not across four-membered rings, and their means are over the atoms other than hydrogen. The mean bond length averages each kind of bond's median, and leaves out bonds to hydrogen. The formation energy is from the elements' crystals and molecules, with no correction. The electrons' responses are plain r²SCAN's. The spectrum is of independent electrons on a finer mesh, with the empty bands raised by HSE06's shift. The index is at 633 nm, from ε∞ in a finite field, with that spectrum's dispersion.", "check_against_measurements": {"summary": "Against measurements on deposited films, at their measured densities, this method's mean error, and its root-mean-square error in a change, were: Young's modulus 15% high and 31% (9 cases, and 4 with no value); index 31% high and 76% (10 cases, and 7 with no value); dielectric constant κ 4% low and 23% (13 cases, and 1 with no value). Over amorphous materials of all sorts, they were 1% high and 2% for 50 bond lengths, and 1% high and 13% for 53 coordination numbers. The index did no better than predicting no change. No formation energy or thermal conductivity was compared.", "properties": {"Young's modulus": {"bar": "missed, with an error in a change of 31%, against a bar of 22% and 143% for predicting no change", "least_change_taken_as_resolved": "37%"}, "dielectric constant κ": {"bar": "missed, with an error in a change of 23%, against a bar of 15% and 40% for predicting no change", "least_change_taken_as_resolved": "27%"}, "mean bond length": {"bar": "missed, with an error in a change of 2.7% among films, against a bar of 2% and 22% for predicting no change", "least_change_taken_as_resolved": "4%"}, "mean coordination number": {"bar": "missed, with an error in a change of 13% (15% among films), against a bar of 10% and 69% for predicting no change", "least_change_taken_as_resolved": "17%"}}, "failed": {"refractive index": "an error in a change of 76%, against a bar of 3.5% and 18% for predicting no change"}}, "atoms_in_the_cell": {"C": 71, "H": 24, "O": 12, "Si": 13}, "density_g_per_cm3": 2.711, "youngs_modulus_gpa": 291.655, "mean_coordination": 3.417, "mean_bond_length_angstrom": 1.593, "formation_energy_ev_per_atom": -0.12, "pressure_gpa": 10.075, "bulk_modulus_gpa": 197.738, "shear_modulus_gpa": 116.274, "failures": [], "structure_from_the_learned_potential": {"cubic_cell_side_angstrom": 9.577, "positions_angstrom": {"C": [[6.631, 7.029, 6.736], [6.746, 4.78, 5.512], [8.513, 8.32, 2.711], [5.404, 4.565, 4.799], [7.072, 6.933, 4.299], [6.095, 6.484, 3.331], [6.252, 7.053, 2.086], [5.023, 2.439, 6.049], [3.027, 8.643, 3.852], [5.875, 2.835, 2.733], [5.798, 4.083, 1.965], [5.283, 4.64, 7.766], [1.188, 2.619, 7.881], [6.642, 4.341, 7.069], [9.5, 1.006, 3.552], [9.313, 7.182, 4.759], [7.122, 6.92, 8.141], [5.09, 4.48, 9.105], [4.671, 0.853, 3.451], [4.945, 5.544, 3.73], [0.882, 3.03, 4.466], [5.89, 0.178, 3.652], [3.111, 3.546, 4.799], [4.152, 5.934, 1.345], [5.241, 6.917, 1.108], [8.093, 3.046, 3.922], [2.444, 3.41, 7.682], [4.555, 3.56, 5.169], [2.266, 4.653, 5.412], [2.655, 6.002, 5.013], [8.459, 6.155, 8.133], [2.213, 2.553, 4.372], [8.815, 6.198, 5.738], [9.356, 2.367, 3.922], [6.567, 8.172, 8.996], [1.556, 8.538, 3.728], [7.131, 8.795, 0.654], [5.964, 3.698, 0.446], [1.15, 0.431, 3.735], [9.427, 6.448, 7.057], [1.942, 6.327, 8.369], [4.017, 5.307, 7.21], [2.802, 4.41, 6.845], [5.596, 7.818, 6.363], [1.191, 6.625, 7.087], [4.618, 8.401, 7.303], [9.146, 4.829, 5.222], [3.722, 6.34, 4.25], [4.57, 4.9, 2.38], [5.305, 7.545, 9.475], [8.354, 0.287, 2.945], [5.92, 2.119, 0.18], [3.425, 0.41, 3.816], [2.299, 1.216, 3.947], [3.47, 6.165, 8.395], [7.505, 7.779, 1.678], [7.987, 4.158, 4.781], [1.006, 7.647, 4.772], [1.902, 7.079, 5.811], [3.87, 5.238, 0.014], [3.957, 7.71, 4.056], [8.318, 7.524, 3.884], [6.525, 1.63, 8.486], [7.057, 0.868, 3.407], [4.607, 2.121, 2.744], [7.91, 4.688, 7.933], [3.558, 2.157, 1.595], [7.275, 6.26, 5.622], [4.181, 7.558, 8.526], [6.977, 2.312, 3.346], [0.83, 4.274, 5.071]], "H": [[8.389, 0.712, 1.928], [8.041, 6.997, 1.153], [4.089, 2.789, 3.442], [1.509, 5.409, 8.759], [6.664, 4.685, 2.222], [6.317, 9.39, 1.073], [3.694, 4.297, 2.574], [3.295, 3.179, 1.381], [2.641, 7.826, 6.089], [6.514, 6.154, 8.625], [3.829, 8.892, 6.766], [3.042, 4.549, 0.16], [8.934, 6.227, 9.098], [0.351, 3.008, 7.298], [6.491, 1.685, 0.992], [4.831, 1.507, 5.518], [7.571, 1.432, 8.669], [2.652, 1.697, 1.958], [4.266, 5.929, 6.373], [8.028, 8.975, 5.519], [3.242, 6.408, 1.704], [7.919, 9.495, 0.46], [1.687, 7.046, 9.131], [8.719, 4.122, 7.478]], "O": [[1.037, 6.263, 2.027], [2.99, 1.038, 6.608], [8.944, 0.2, 8.228], [1.85, 9.326, 8.398], [8.002, 1.886, 6.307], [0.176, 8.065, 0.477], [8.597, 2.697, 0.232], [2.41, 8.432, 1.244], [8.446, 5.054, 1.162], [1.195, 3.815, 1.031], [0.45, 0.318, 6.145], [0.828, 1.094, 0.7]], "Si": [[0.875, 7.892, 2.017], [1.51, 0.913, 7.155], [0.456, 9.409, 9.318], [6.615, 2.52, 6.912], [5.634, 8.194, 4.527], [3.273, 8.856, 9.532], [3.817, 2.193, 7.496], [0.628, 2.609, 0.108], [0.265, 4.82, 2.063], [7.739, 4.064, 0.082], [6.186, 9.492, 7.746], [4.234, 1.389, 0.076], [8.374, 0.307, 6.609]]}}, "structure_relaxed_by_dft": {"cubic_cell_side_angstrom": 9.577, "positions_angstrom": {"C": [[6.612, 6.999, 6.745], [6.751, 4.784, 5.527], [8.498, 8.341, 2.745], [5.381, 4.588, 4.829], [7.088, 6.899, 4.309], [6.078, 6.502, 3.349], [6.234, 7.075, 2.108], [5.034, 2.442, 6.039], [2.995, 8.709, 3.949], [5.855, 2.839, 2.716], [5.782, 4.103, 1.987], [5.292, 4.634, 7.775], [1.18, 2.598, 7.836], [6.666, 4.333, 7.088], [9.474, 1.102, 3.487], [9.281, 7.248, 4.828], [7.098, 6.889, 8.18], [5.08, 4.456, 9.109], [4.653, 0.861, 3.442], [4.914, 5.578, 3.751], [0.89, 3.296, 4.026], [5.874, 0.172, 3.625], [3.088, 3.579, 4.767], [4.141, 5.943, 1.347], [5.228, 6.94, 1.12], [8.048, 3.094, 3.877], [2.46, 3.374, 7.644], [4.544, 3.564, 5.172], [2.247, 4.696, 5.41], [2.63, 6.055, 5.035], [8.455, 6.143, 8.185], [2.214, 2.695, 4.148], [8.804, 6.208, 5.779], [9.328, 2.461, 3.736], [6.592, 8.157, 8.996], [1.527, 8.622, 3.793], [7.179, 8.764, 0.653], [5.961, 3.698, 0.476], [1.146, 0.521, 3.696], [9.414, 6.454, 7.103], [1.942, 6.315, 8.388], [4.019, 5.296, 7.211], [2.787, 4.408, 6.838], [5.609, 7.81, 6.352], [1.175, 6.641, 7.119], [4.651, 8.42, 7.29], [9.148, 4.859, 5.222], [3.689, 6.388, 4.254], [4.552, 4.917, 2.399], [5.313, 7.557, 9.482], [8.337, 0.309, 2.939], [5.934, 2.116, 0.207], [3.409, 0.468, 3.846], [2.281, 1.303, 3.843], [3.475, 6.157, 8.394], [7.518, 7.758, 1.696], [7.965, 4.189, 4.741], [0.962, 7.725, 4.835], [1.882, 7.116, 5.841], [3.867, 5.235, 0.016], [3.924, 7.756, 4.085], [8.285, 7.567, 3.937], [6.506, 1.616, 8.493], [7.031, 0.872, 3.418], [4.599, 2.119, 2.703], [7.939, 4.675, 7.979], [3.562, 2.186, 1.555], [7.269, 6.247, 5.643], [4.19, 7.567, 8.513], [6.941, 2.328, 3.348], [0.819, 4.364, 4.992]], "H": [[8.316, 0.685, 1.904], [8.054, 6.942, 1.212], [4.106, 2.807, 3.399], [1.517, 5.378, 8.75], [6.639, 4.707, 2.265], [6.388, 9.394, 1.068], [3.669, 4.313, 2.583], [3.355, 3.213, 1.306], [2.621, 7.87, 6.127], [6.496, 6.121, 8.654], [3.859, 8.921, 6.76], [3.024, 4.561, 0.163], [8.927, 6.245, 9.158], [0.339, 2.946, 7.223], [6.511, 1.673, 1.011], [4.848, 1.498, 5.525], [7.561, 1.417, 8.652], [2.631, 1.763, 1.898], [4.25, 5.93, 6.372], [7.992, 9.088, 5.382], [3.222, 6.412, 1.69], [7.98, 9.453, 0.449], [1.693, 7.011, 9.176], [8.757, 4.106, 7.536]], "O": [[1.031, 6.165, 2.214], [2.984, 1.05, 6.576], [8.941, 0.086, 8.178], [1.859, 9.276, 8.398], [8.064, 1.942, 6.322], [0.211, 7.986, 0.519], [8.602, 2.634, 0.211], [2.421, 8.369, 1.293], [8.532, 4.867, 1.358], [1.24, 3.717, 0.981], [0.446, 0.318, 6.117], [0.811, 1.018, 0.664]], "Si": [[0.899, 7.837, 2.071], [1.513, 0.883, 7.135], [0.435, 9.318, 9.292], [6.638, 2.515, 6.906], [5.624, 8.188, 4.511], [3.279, 8.832, 9.572], [3.851, 2.177, 7.501], [0.625, 2.525, 0.047], [0.439, 4.658, 2.077], [7.762, 4.026, 0.145], [6.239, 9.488, 7.741], [4.248, 1.379, 0.067], [8.347, 0.32, 6.552]]}}, "run_times": ["melt and quenches on learned NEPs in LAMMPS, and an anneal on PET-MAD-S 1.6, 6 runs (113 to 120 atoms): 6,832 to 7,355 s each on 4 vCPUs (AMD EPYC).", "r²SCAN+rVV10 relaxation in VASP, 5 runs (113 to 120 atoms): 402 to 1,610 s each on 16 vCPUs (AMD EPYC).", "r²SCAN response to a field in VASP, 3 runs (113 to 119 atoms): 626 to 1,505 s each on 16 vCPUs (AMD EPYC, Intel Xeon).", "r²SCAN+rVV10 force constants in VASP, 3 runs (113 to 119 atoms): 425 to 790 s each on 16 vCPUs (AMD EPYC).", "r²SCAN+rVV10 elastic constants in VASP, 5 runs (113 to 120 atoms): 440 to 927 s each on 16 vCPUs (AMD EPYC, Intel Xeon).", "HSE06 levels in VASP, 3 runs (113 to 119 atoms): 79 to 106 s each on 16 vCPUs (AMD EPYC).", "r²SCAN optical spectrum in VASP, 3 runs (113 to 119 atoms): 290 to 328 s each on 16 vCPUs (AMD EPYC)."]}